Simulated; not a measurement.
{"formula": "C17H21BrO", "space_group": "P2_1", "property": "relaxed structure and formation energy", "method": {"name": "r²SCAN+rVV10", "program": "dft", "known_error": "On molecular and organic crystals with hydrogen in our tests, none with a Hubbard U, it put 14 formation energies 0.1 eV per atom below their measured enthalpies, and made volumes 5% too small, on average. Its competing phases and elements may have used any of our builds. Put on one zero, their energies agreed within 0.13 meV per atom in nine of ten, but about one magnetic run in fifty ended in another state."}, "notes": ["The hull is built from a list of measured and predicted phases of these elements, in the same method. Most of those were relaxed by a learned potential and then loosely by DFT, which in a few left the potential's cell as it was.", "The formation energy leaves out zero-point energy, which matters with so much hydrogen.", "The cohesive energy is relative to free atoms, and not to free molecules.", "An organic compound can lie far above the hull and still keep, since its bonds change only over high barriers.", "The groups are judged by their atoms' distances, and leave out bonds to metals.", "A label such as C1 counts that element's sites, in the structure's order.", "The formation energy is relative to graphite, H₂ molecules, O₂ molecules and solid Br₂.", "Our list of phases has no other structure of this formula, so none was compared.", "In a crystal of molecules, the gap in r²SCAN+rVV10 was typically 35 to 45% narrower than by G₀W₀ in our tests."], "values": {"formation_energy_eV_per_atom": -0.114, "energy_above_hull_meV_per_atom": 135, "cohesive_energy_eV_per_atom": 4.72, "band_gap_eV": 3.68, "gap_is_direct": false, "least_direct_gap_eV": 3.95, "density_g_per_cm3": 1.49, "volume_Å3_per_atom": 8.97, "magnetic_order": "none", "covalent_groups_of_non_metals_per_formula_unit": {"C17H21BrO": 1}, "dimensions_of_bonding": 0, "is_polar": true, "nearest_neighbours_Å": {"C–H": 1.08, "C–C": 1.34, "C–O": 1.42, "C–Br": 1.91}, "neighbours": {"C1 and C8": "3 H at 1.09 to 1.10 Å and 1 C at 1.50 to 1.52 Å", "C2 and C10": "1 H at 1.10 to 1.11 Å, 1 O at 1.42 to 1.43 Å and 2 C at 1.50 to 1.52 Å", "C3, C7 and C9": "3 C at 1.34 to 1.51 Å", "C4, C11, C14 and C17": "1 H at 1.08 Å and 2 C at 1.39 Å (C–C–C 118 to 122°)", "C5, C6, C12 and C15": "2 H at 1.09 to 1.10 Å (106 to 107° apart) and 2 C at 1.50 to 1.53 Å (C–C–C 111 to 114°)", "C13": "1 H at 1.10 Å and 3 C (2 at 1.52 and 1 at 1.53 Å)", "C16": "2 C at 1.39 Å (122° apart) and 1 Br at 1.91 Å", "H1, H2, H3, H4, H5, H6, H7, H8, H9, H10, H11, H12, H13, H14, H15, H16, H17, H18, H19, H20 and H21": "1 C at 1.08 to 1.11 Å", "O": "2 C at 1.42 and 1.43 Å (112° apart)", "Br": "1 C at 1.91 Å"}, "lowest_mixture_of_other_formulas": [{"formula": "CH4", "space_group": "I-43m", "share_of_atoms": 0.562, "formation_energy_eV_per_atom": -0.258, "structure_is_from": "the Materials Project"}, {"formula": "C", "share_of_atoms": 0.312}, {"formula": "(H3O)Br", "space_group": "R3m", "share_of_atoms": 0.125, "formation_energy_eV_per_atom": -0.827, "structure_is_from": "the Materials Project"}], "energy_above_that_mixture_meV_per_atom": 135}, "structure": {"cell": {"a": 4.548, "b": 9.705, "c": 16.263, "beta": 91.14}, "sites": [["C", "2a", 0.0061, 0, 0.3349], ["C", "2a", 0.0312, 0.7634, 0.1461], ["C", "2a", 0.0444, 0.8714, 0.2854], ["C", "2a", 0.0521, 0.3536, 0.9955], ["C", "2a", 0.0874, 0.3784, 0.8], ["C", "2a", 0.0803, 0.5053, 0.3078], ["C", "2a", 0.1216, 0.2555, 0.9364], ["C", "2a", 0.1202, 0.3622, 0.4357], ["C", "2a", 0.185, 0.7572, 0.3109], ["C", "2a", 0.1888, 0.6284, 0.259], ["C", "2a", 0.186, 0.3534, 0.073], ["C", "2a", 0.2409, 0.6159, 0.4401], ["C", "2a", 0.2466, 0.4839, 0.3891], ["C", "2a", 0.3312, 0.1555, 0.9557], ["C", "2a", 0.3499, 0.7399, 0.3911], ["C", "2a", 0.3912, 0.2513, 0.0907], ["C", "2a", 0.4671, 0.1527, 0.0332], ["H", "2a", 0.0347, 0.4785, 0.8274], ["H", "2a", 0.0145, 0.6348, 0.4595], ["H", "2a", 0.1137, 0.8785, 0.5529], ["H", "2a", 0.1134, 0.931, 0.0186], ["H", "2a", 0.0932, 0.4129, 0.2696], ["H", "2a", 0.1104, 0.0874, 0.3043], ["H", "2a", 0.1526, 0.0231, 0.6801], ["H", "2a", 0.094, 0.9929, 0.3975], ["H", "2a", 0.1275, 0.4304, 0.1181], ["H", "2a", 0.2285, 0.5253, 0.6617], ["H", "2a", 0.14, 0.2666, 0.4007], ["H", "2a", 0.2313, 0.3479, 0.4952], ["H", "2a", 0.2663, 0.7833, 0.1361], ["H", "2a", 0.3286, 0.3732, 0.7983], ["H", "2a", 0.3399, 0.8335, 0.428], ["H", "2a", 0.3746, 0.6033, 0.4965], ["H", "2a", 0.387, 0.078, 0.9105], ["H", "2a", 0.417, 0.6089, 0.2395], ["H", "2a", 0.3703, 0.5745, 0.9519], ["H", "2a", 0.4766, 0.4606, 0.3754], ["H", "2a", 0.4167, 0.2238, 0.6226], ["O", "2a", 0.0024, 0.6356, 0.1876], ["Br", "2a", 0.4262, 0.7466, 0.8028]], "relaxed_in": "r²SCAN+rVV10", "before_relaxation": {"source": "a measured one from the Crystallography Open Database", "space_group": "P2_1", "cell": {"a": 4.758, "b": 9.867, "c": 16.618, "beta": 92.21}, "sites": [["C", "2a", 0.033, 0, 0.3344], ["C", "2a", 0.0339, 0.7707, 0.1465], ["C", "2a", 0.0547, 0.8735, 0.2848], ["C", "2a", 0.0574, 0.3582, 0.993], ["C", "2a", 0.0784, 0.3807, 0.8], ["C", "2a", 0.0856, 0.513, 0.3056], ["C", "2a", 0.117, 0.2619, 0.9346], ["C", "2a", 0.141, 0.3673, 0.4277], ["C", "2a", 0.1852, 0.7582, 0.3104], ["C", "2a", 0.1869, 0.6354, 0.2585], ["C", "2a", 0.1897, 0.3574, 0.0678], ["C", "2a", 0.241, 0.6175, 0.435], ["C", "2a", 0.2513, 0.4907, 0.3848], ["C", "2a", 0.3171, 0.1651, 0.9531], ["C", "2a", 0.3432, 0.7423, 0.3888], ["C", "2a", 0.3877, 0.2583, 0.0853], ["C", "2a", 0.4519, 0.1629, 0.0282], ["H", "2a", 0.0398, 0.4686, 0.8232], ["H", "2a", 0.0495, 0.6328, 0.4508], ["H", "2a", 0.0588, 0.8745, 0.5684], ["H", "2a", 0.0759, 0.9247, 0.0192], ["H", "2a", 0.1007, 0.4325, 0.2725], ["H", "2a", 0.1092, 0.0751, 0.3057], ["H", "2a", 0.1114, 0.0254, 0.6832], ["H", "2a", 0.1372, 0.9883, 0.3846], ["H", "2a", 0.1468, 0.4224, 0.1059], ["H", "2a", 0.1607, 0.5174, 0.6553], ["H", "2a", 0.1855, 0.2872, 0.3978], ["H", "2a", 0.228, 0.3618, 0.4807], ["H", "2a", 0.2334, 0.7885, 0.1383], ["H", "2a", 0.2808, 0.3712, 0.7973], ["H", "2a", 0.3186, 0.8229, 0.4212], ["H", "2a", 0.3581, 0.6056, 0.4835], ["H", "2a", 0.3619, 0.1007, 0.9148], ["H", "2a", 0.3802, 0.6184, 0.2428], ["H", "2a", 0.4137, 0.5969, 0.9597], ["H", "2a", 0.4479, 0.4737, 0.3724], ["H", "2a", 0.4578, 0.2328, 0.6207], ["O", "2a", 0.0102, 0.6446, 0.1874], ["Br", "2a", 0.4296, 0.7543, 0.8117]]}}, "measured": ["Measured at an unlisted temperature: a = 4.758 Å, b = 9.867 Å, c = 16.618 Å and β = 92.21° (Bondalapati et al., Organic & biomolecular chemistry, 2011; COD 7151843). The relaxed volume is 7.9% smaller. In the measured cell, the relaxed fractional coordinates put every atom but H within 0.17 Å of its measured place, and every H within 0.39 Å. A measured place of H is often rough, above all where it was found with X-rays, which hardly see H and put it too near the atom that it is bonded to."], "notes_on_the_results": {"notes": ["DFT reaches this structure both by itself and after a learned potential has taken the relaxation's first steps. No distortion of lower symmetry was looked for, except any that an order of spins or orbitals brings, so the crystal may be unstable against one.", "Its volume ends 8% smaller than in the measured structure from which it began. The calculation leaves out thermal and zero-point expansion.", "The strongest bonds, judged by their lengths, form separate C₁₇H₂₁OBr groups, and the shortest contact between those is H–H at 2.02 Å. Between atoms other than H it is C–C at 3.36 Å.", "No moments survive from a start with parallel spins.", "The band gap is indirect, from the zone-boundary point k = (0.5, 0, −0.5) to Γ. The least direct gap lies at the zone-boundary point k = (0.5, 0, −0.5). Here k is in the reciprocal axes of the conventional cell."]}, "run_times": {"relaxation_and_ground_state": ["The learned potential PET-MAD, first guess at the structure, which DFT may not use (80 atoms): 57 s on 4 vCPUs (AMD EPYC).", "r²SCAN+rVV10 single point, 2 runs (80 atoms, 16 k-points, spin-polarised): 23 to 61 s each on 16 vCPUs (Intel Xeon).", "r²SCAN+rVV10 relaxation, 5 runs (80 atoms): from 13 s (16 k-points, 2 steps) to 61 s (60 k-points, 2 steps) on 16 vCPUs (Intel Xeon), summing to 3.3 min.", "r²SCAN+rVV10 single point with band energies, 2 runs (80 atoms, 16 k-points): 31 s (bands at 26 k-points) and 70 s (bands at 55 k-points) on 16 vCPUs (Intel Xeon).", "Together these used 1.8 vCPU-hours."]}}